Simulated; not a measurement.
{"formula": "Ho5Mg24", "space_group": "I-43m", "property": "surface energy and work function", "of": {"face": "(1 0 0)", "termination": "2 Mg, with 2 Ho at 0.36 Å beneath it as cut"}, "method": {"name": "r²SCAN on a slab", "program": "our DFT code", "known_error": "In our r²SCAN tests, work functions were 0.2 eV too low on average and up to 0.7 (37 faces of 16 crystals), and five elements' mean surface energies within 21% of measurement; compounds' are untested."}, "notes": ["The surface stress is rough: in our test on one face of a metal, it went from 0.8 to 1.9 N/m with the mesh and the thickness.", "The cut breaks 25.5 Ho–Mg (3.22 to 3.64 Å) and 19.1 Mg–Mg (3.03 to 3.34 Å) bonds per nm², for the two new faces together.", "The slab is bare and stoichiometric. A learned potential (PET-OMat) chose its cut and starting positions, from which r²SCAN relaxed it. A reconstruction may have been missed, and no other thickness was tried.", "The remaining notes are on the crystal's structure and ground state.", "Ho is calculated as trivalent, with its 4f electrons held in the core, so their moment and levels are left out. Its PAW file is pslibrary's, regenerated with an added f projector that was set by agreement with VASP."], "structure": {"cell": {"a": 11.207}, "sites": [["Ho", "2a", 0, 0, 0], ["Ho", "8c", 0.1867, 0.1867, 0.1867], ["Mg", "24g", 0.0901, 0.0901, 0.7188], ["Mg", "24g", 0.1436, 0.1436, 0.4674]], "relaxed_in": "r²SCAN", "starting_structure": "a calculated one from the Materials Project", "slab": {"atoms": 58, "thickness_A": 11.2, "surface_cell": {"a": 11.21, "b": 11.21, "gamma": 90.0}}}, "values": {"surface_energy_J_per_m2": 0.99, "work_function_eV": 3.51, "tensile_surface_stress_averaged_over_directions_N_per_m": 0.5, "outer_atoms_move_out_from_slab_middle_A": {"Mg": 0.03}}, "ground_state": {"method": "r²SCAN", "program": "our DFT code", "energy_above_hull_meV_per_atom": 4, "magnetic_order_without_4f_moments": "none"}, "notes_on_the_results": {"notes": ["Another cut of this face gives 0.9 J/m², as the mean of its two sides.", "Another cut of this face gives 0.92 J/m², as the mean of its two sides."]}, "run_times": {"this_property": ["The learned potential PET-OMat, first guess at the structure, which DFT may not use (29 atoms): 28 s on 4 vCPUs (AMD EPYC).", "The learned potential PET-OMat, screening and relaxations of candidate slabs, 4 runs: from 56 s (at most 112 atoms, 1 face) to 2.1 min (at most 112 atoms, 4 faces) on 16 vCPUs, summing to 6.0 min.", "Our DFT code, r²SCAN relaxation in a fixed cell, 6 runs (cell with vacuum): from 45 s (58 atoms, 16 k-points, 4 steps) to 9.2 min (87 atoms, 12 k-points, 5 steps) on 16 vCPUs, summing to 16 min.", "Our DFT code, r²SCAN single point, 9 runs: from 37 s (58 atoms, 25 k-points, cell with vacuum) to 7.0 min (87 atoms, 24 k-points, cell with vacuum) on 16 vCPUs, summing to 29 min.", "Together these used 14 vCPU-hours.", "These runs were for 6 cuts of its faces together."]}}